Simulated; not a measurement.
{"formula": "Ba3Sn2Sb2", "space_group": "C2/m", "property": "electric field gradients and quadrupole couplings", "method": {"name": "r²SCAN+rVV10", "program": "dft", "known_error": "In our tests on 74 crystals, 83 quadrupole couplings of various elements lay typically 10% from the measured ones, and within 25% four times in five, though small ones can be far off."}, "notes": ["The gradients are for atoms at rest. Vzz is the tensor's principal value of largest size. A coupling is the size of eQVzz/h, for the isotope's tabulated quadrupole moment Q (Stone, IAEA, INDC(NDS)-0833, 2021). A site's number counts its element's sites in the structure's order.", "Spin–orbit coupling is left out, which can move the gradients at and beside Sn and Sb. In our tests it moved some heavy elements' by next to nothing, and Bi's in Bi₂Se₃ by over half."], "caution": "The crystal's structure or ground state is in some doubt; see the notes after the results.", "values": {"sites": {"Ba1": {"Vzz_1e21_V_per_m2": 4.61, "asymmetry": 0.61, "isotope": "137Ba", "quadrupole_coupling_size_MHz": 26.3, "highest_NQR_line_MHz": 14.0}, "Ba2": {"Vzz_1e21_V_per_m2": 8.3, "asymmetry": 0.28, "isotope": "137Ba", "quadrupole_coupling_size_MHz": 47.4, "highest_NQR_line_MHz": 24.0}, "Sn": {"Vzz_1e21_V_per_m2": -12.9, "asymmetry": 0.43}, "Sb": {"Vzz_1e21_V_per_m2": 31.4, "asymmetry": 0.01, "Vzz_axis": "towards a neighbouring Sn", "isotope": "121Sb", "quadrupole_coupling_size_MHz": 412, "highest_NQR_line_MHz": 123}}}, "structure": {"cell": {"a": 13.076, "b": 4.805, "c": 9.747, "beta": 120.39}, "sites": [["Ba", "2a", 0, 0, 0], ["Ba", "4i", 0.165, 0, 0.6199], ["Sn", "4i", 0.2906, 0, 0.1045], ["Sb", "4i", 0.4581, 0, 0.7012]], "relaxed_in": "r²SCAN+rVV10", "starting_structure": "a calculated one from the Alexandria database"}, "ground_state": {"method": "r²SCAN+rVV10", "program": "dft", "energy_above_hull_meV_per_atom": 31, "magnetic_order": "none"}, "notes_on_the_results": {"notes": ["By Löwdin's projections, Sb's p orbital along the axis of Vzz holds 1.02 electrons, and the two across it 1.39 each on average. These counts move charge from anions to cations, so they compare only between sites with like neighbours, and to about 0.03 electron. In our tests such counts followed large changes of a gradient, but not always those of about 10%.", "The remaining notes are on the crystal's structure and ground state.", "In r²SCAN+rVV10, a gap as narrow as this crystal's is often half the real one, or less."]}, "run_times": {"this_property": ["r²SCAN+rVV10 single point with electric field gradients (7 atoms, 180 k-points): 21 s on 4 vCPUs (AMD EPYC).", "r²SCAN+rVV10 single point (7 atoms, 180 k-points): 27 s on 4 vCPUs (AMD EPYC).", "Together these used 3.2 vCPU-minutes."]}}